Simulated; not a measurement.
{"formula": "Zn2V2O7", "space_group": "P-1", "property": "elastic stiffness", "method": {"name": "r²SCAN, from the stresses under strains of about 1% with the atoms relaxed, at 0 K", "program": "dft", "known_error": "In our tests of r²SCAN on semiconductors and insulators without moments, the bulk modulus was typically 6% from the measured one (167 crystals), and the shear modulus 4%, mostly too high (57)."}, "notes": ["The constants are the independent ones, in Voigt's notation, with x along a and y in the plane of a and b.", "The first three moduli are a polycrystal's, as Hill's means of Reuss's and Voigt's bounds, and they give the sound speeds and the Debye temperature. The hydrostatic bulk modulus is a single crystal's, in the limit of zero pressure. The minimum conductivity is Cahill's estimate of what vibrations alone would carry in the same solid fully disordered, at high temperature, and isn't the crystal's.", "An elastically stable crystal can still have unstable vibrations.", "The remaining notes are on the crystal's structure and ground state.", "In our tests on thirteen oxides of pentavalent V, the gap in r²SCAN was from 13% narrower than the measured one to 30% wider, and more often wider."], "structure": {"cell": {"a": 5.09, "b": 5.434, "c": 10.569, "alpha": 102.1, "beta": 100.43, "gamma": 102.3}, "sites": [["Zn", "2i", 0.0377, 0.2878, 0.0758], ["Zn", "2i", 0.3825, 0.2363, 0.392], ["V", "2i", 0.012, 0.3942, 0.631], ["V", "2i", 0.4277, 0.1791, 0.8567], ["O", "2i", 0.1232, 0.3843, 0.2728], ["O", "2i", 0.206, 0.8994, 0.4276], ["O", "2i", 0.2167, 0.0703, 0.9535], ["O", "2i", 0.2451, 0.4819, 0.5284], ["O", "2i", 0.2629, 0.6189, 0.0471], ["O", "2i", 0.2593, 0.354, 0.7599], ["O", "2i", 0.4796, 0.9266, 0.7567]], "relaxed_in": "r²SCAN", "starting_structure": "a guess, made by putting other elements into another crystal's structure, and relaxing or resizing it with learned potentials"}, "values": {"bulk_modulus_GPa": 109, "shear_modulus_GPa": 36.6, "young_modulus_GPa": 98.7, "poisson_ratio": 0.35, "elastically_stable": true, "elastic_constants_GPa": {"C11": 172, "C12": 95.4, "C13": 84.1, "C22": 169, "C23": 90.2, "C33": 154, "C44": 38.0, "C55": 35.1, "C66": 39.3, "C14": -0.8, "C15": -13.6, "C16": 16.5, "C24": 3.3, "C25": -15.4, "C26": 7.3, "C34": -1.0, "C35": -21.3, "C36": 7.6, "C45": 1.8, "C46": -1.8, "C56": 2.2}, "density_g_per_cm3": 4.22, "hydrostatic_bulk_modulus_GPa": 102, "bulk_modulus_bounds_GPa": [102, 115], "shear_modulus_bounds_GPa": [35.8, 37.4], "universal_anisotropy_index": 0.36, "bulk_over_shear_modulus": 2.97, "young_moduli_along_x_y_z_GPa": [104, 98.5, 92.0], "linear_compressibilities_along_x_y_z_per_TPa": [3.02, 2.57, 4.18], "longitudinal_sound_speed_km_per_s": 6.11, "transverse_sound_speed_km_per_s": 2.95, "mean_sound_speed_km_per_s": 3.31, "debye_temperature_K": 427, "minimum_lattice_thermal_conductivity_W_per_m_K": 1.3}, "measured": ["Measured on Zn2V2O7 (C2/c): bulk modulus 58 GPa (powder, synchrotron XRD under pressure)."], "ground_state": {"method": "r²SCAN", "program": "dft", "energy_above_hull_meV_per_atom": 13, "magnetic_order": "none"}, "notes_on_the_results": {"notes": ["The remaining notes are on the crystal's structure and ground state.", "The crystal lies 13 meV per atom above another structure of this formula, one from the Materials Project in space group C2/c."]}, "run_times": {"this_property": ["r²SCAN relaxation in a fixed cell for the elastic constants, 13 runs (22 atoms, 84 k-points): from 14 s (2 steps) to 40 s (6 steps) on 16 vCPUs (AMD EPYC), summing to 6.7 min."]}}